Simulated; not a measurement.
{"material": "amorphous SiO₂/largely crystalline HfO₂ with an oxide layer of 50% Mg and 50% Po, at 10.9×10¹⁴ cations/cm²", "family": "thinner and thicker dipole layers between amorphous silica and largely crystalline hafnia", "design": {"dopant": "Mg", "codopant": "Po", "share": 50, "cations": 12}, "added_cations_1e14_per_cm2": {"Mg": 5.44, "Po": 5.44}, "method": "Learned potentials made this structure. NEP89 quenched the two films, and PET-MAD relaxed them, and then, with every mass set to 25 u, melted the middle of the stack at 5000 K, held it at 3200 K for 4.5 ps, cooled it to 1400 K in 9 ps and then to 100 K, and relaxed it. r²SCAN at 500 eV (PAW, Γ point, dipole correction) then relaxed it for up to 12 steps, towards 0.12 eV/Å. Atoms tagged 0 stayed where the potentials put them, and those tagged 2 moved as one body. The undoped stacks' and crystalline oxides' values were calculated beforehand in the DFT code, with the same PAW files. A threshold shift is the vacuum step of a blank, which is the same stack with a layer of HfO₂, less this stack's. The blank's layer has as many cations as this one. What HSE06 adds to the blank is taken from a blank with eight. No cell was tested for whether bonds still join the silica to the hafnia.", "check_against_measurements": "At this dose the method failed its check. With La, Al and Y, mean shifts from the blank were 0.37 V off, where predicting no shift gives 0.29, though the three came out in the measured order. From the stack with no layer, which wasn't the check's zero, they were 0.20 V off. The measured values were interpolated or scaled from other doses, and the other elements and quantities are unchecked at this one. Measured with Mg alone, in other stacks: −0.2 V (Ritzenthaler et al., ICICDT 2015) and −0.5 V (Sato et al., VLSI Symposium 2008), both at unknown doses. No measured shift was compared for Po.", "limits": "There is no silicon channel, gate metal or fixed charge, and the layer was put at the interface by hand. The potentials have no explicit long-range electrostatics. PET-MAD's energies favour large dipoles more than r²SCAN's do, so it probably exaggerates differences between layers. The slab's free faces can set its gap. The melt's height is fixed by an assumed volume for each oxide, which the added thickness mostly repeats.", "note": "This is one small glass. Its step scatters from glass to glass by 0.6 to 1.2 V, depending on the layer, so only the mean of many is a prediction. A state's shares are as the DFT code divides it among the atoms, and another division would give other shares.", "zero_of_the_shifts": "The blank only adds HfO₂ to HfO₂, which should shift nothing, yet its vacuum step lies 0.41 ± 0.05 V from that of the stack with no layer, for an unknown cause. So the zero of these shifts is unsure by about that much, and those from the blank were mostly more negative than the measured ones.", "threshold_shift_of_all_cells_V": {"mean": -0.661, "standard_error": 0.072, "cells": 127, "mean_from_the_stack_with_no_layer": -0.252}, "r2SCAN": {"vacuum_step_hafnia_less_silica_eV": -0.639, "slab_gap_eV": 2.819, "highest_filled_state_shares": {"Si": 0.0, "O": 0.95, "Hf": 0.04, "Po": 0.0, "Mg": 0.0}, "lowest_empty_state_shares": {"Si": 0.02, "O": 0.49, "Hf": 0.01, "Po": 0.47, "Mg": 0.01}, "threshold_shift_V": -0.865, "largest_force_left_eV_per_angstrom": 0.12, "dopants": {"Mg": {"effective_coordination_number": 4.37, "oxygen_bond_angstrom": 2.043, "share_of_its_oxygens_on_Si": 0.44, "share_of_its_oxygens_on_Hf": 0.4}, "Po": {"effective_coordination_number": 3.36, "oxygen_bond_angstrom": 2.057, "share_of_its_oxygens_on_Si": 0.32, "share_of_its_oxygens_on_Hf": 0.42}}, "Si_O_Si_bridges": 42, "oxygens_on_one_Si": 12, "O_O_bonds": 0}, "structure_from_the_learned_potentials": {"cell_angstrom": [10.5, 10.5, 30.0], "elements": "Si O O Si O O Si O O O O O O O O O O O Si Si O Si O O O O Si Si O O Si O O Si Si O Si O Si Si O O O O Si Si O O O O O O O Si Si O O O Si Si Si O O Si O O O Si O O O Si O O O O Hf O O O O Hf O O O O Hf O O O O O O Hf O Hf O O Hf O O O O Hf Hf Hf Hf Hf O Hf Hf Hf Hf O Hf Hf Hf O Hf O O O O Hf O Hf O O O O O O O O O O Hf O O Hf O Hf O O O O Po O O Po Mg Po O O Mg Mg O O O Mg Po O O O Po Mg O O Mg O O O O Po", "tags": "001001101000110110010000100110111011001001111000011011011100100101110101111211211112112222121222212212221121211121221122111221112212122211222112111111111111111111111111111111", "positions_angstrom": [[9.808, 4.388, 6.039], [6.827, 3.411, 7.833], [5.639, 5.934, 12.252], [0.954, 9.727, 6.486], [6.502, 7.398, 5.49], [5.076, 6.703, 9.754], [3.015, 4.519, 9.254], [2.878, 5.903, 8.395], [8.575, 7.617, 9.81], [0.759, 0.532, 5.501], [5.803, 4.938, 6.042], [9.678, 7.114, 7.494], [4.238, 1.096, 14.358], [3.668, 1.656, 11.758], [9.866, 4.404, 7.654], [3.04, 8.296, 9.305], [7.899, 2.047, 11.566], [4.779, 7.23, 7.328], [6.358, 0.833, 6.474], [0.554, 1.37, 12.56], [8.28, 4.0, 5.645], [10.03, 7.358, 5.931], [0.396, 3.266, 5.546], [7.738, 0.859, 7.373], [6.229, 4.312, 10.232], [0.888, 8.255, 5.805], [6.811, 3.658, 6.236], [9.973, 7.188, 10.594], [0.586, 8.363, 10.439], [4.859, 0.7, 7.19], [10.484, 4.41, 9.173], [2.684, 9.75, 11.345], [9.599, 5.77, 14.758], [3.263, 0.778, 7.625], [5.828, 3.232, 9.084], [3.67, 4.807, 10.774], [3.914, 7.117, 8.671], [10.159, 9.804, 7.508], [7.43, 0.99, 10.43], [6.037, 6.415, 6.686], [4.265, 3.652, 8.652], [9.416, 6.995, 12.087], [6.185, 1.724, 9.653], [1.54, 3.851, 9.248], [3.364, 2.004, 13.342], [0.844, 1.93, 6.351], [7.196, 6.24, 7.844], [6.655, 10.052, 5.493], [10.175, 5.834, 5.364], [1.161, 1.317, 11.047], [0.042, 5.877, 9.835], [2.39, 1.992, 6.914], [2.475, 7.094, 11.722], [2.693, 0.772, 10.789], [7.415, 8.677, 5.888], [10.163, 0.065, 12.921], [9.528, 3.576, 10.206], [3.144, 0.911, 9.242], [9.21, 0.554, 8.02], [8.287, 7.394, 8.262], [8.51, 6.826, 15.464], [6.299, 2.237, 5.63], [8.869, 8.301, 5.243], [2.212, 8.304, 10.746], [10.222, 1.77, 7.551], [8.291, 4.358, 12.649], [7.042, 10.17, 11.297], [5.239, 5.479, 10.786], [7.6, 8.695, 7.53], [8.786, 0.594, 9.583], [2.43, 9.941, 7.154], [8.945, 3.271, 11.684], [3.121, 4.643, 18.047], [6.813, 2.46, 19.854], [6.22, 4.802, 21.08], [6.277, 8.968, 24.745], [4.481, 4.512, 19.977], [10.232, 7.88, 20.783], [2.779, 8.97, 24.747], [7.603, 0.597, 18.278], [8.41, 3.676, 18.225], [6.408, 6.298, 17.882], [4.276, 9.466, 16.473], [4.524, 6.565, 22.743], [5.366, 3.178, 16.005], [1.106, 3.902, 19.889], [4.522, 2.567, 24.319], [9.775, 6.529, 24.704], [1.026, 9.289, 22.934], [2.776, 3.716, 24.757], [6.861, 8.325, 17.544], [6.273, 1.274, 24.69], [1.123, 0.978, 19.287], [2.776, 10.404, 23.214], [1.018, 1.319, 22.734], [6.278, 10.405, 23.217], [4.522, 1.314, 22.734], [2.922, 5.468, 21.083], [9.777, 10.409, 23.22], [9.777, 8.972, 24.752], [9.641, 5.283, 21.132], [4.527, 9.287, 22.928], [8.026, 1.318, 22.738], [4.527, 7.821, 24.324], [0.709, 2.077, 20.75], [6.823, 2.564, 17.731], [1.023, 2.567, 24.324], [4.4, 7.788, 20.72], [6.27, 3.716, 24.747], [1.0, 6.248, 20.613], [8.011, 0.783, 20.369], [8.048, 4.166, 20.129], [8.028, 7.821, 24.325], [4.657, 9.422, 19.489], [6.274, 5.156, 23.223], [2.774, 5.156, 23.23], [5.745, 9.937, 17.885], [4.821, 1.275, 18.348], [1.026, 7.823, 24.329], [9.774, 1.276, 24.695], [0.218, 9.095, 18.301], [6.265, 7.931, 21.262], [6.224, 0.272, 21.152], [9.776, 5.159, 23.23], [8.029, 6.567, 22.742], [0.92, 9.494, 20.076], [8.18, 9.272, 19.826], [3.68, 2.771, 20.419], [8.026, 4.041, 22.937], [8.03, 9.29, 22.932], [2.742, 0.022, 21.114], [2.776, 6.528, 24.7], [8.044, 2.728, 15.52], [2.772, 1.274, 24.685], [1.025, 4.042, 22.942], [6.279, 6.525, 24.695], [8.156, 7.558, 20.809], [9.284, 2.534, 20.59], [4.521, 4.038, 22.932], [8.024, 2.57, 24.324], [9.773, 3.718, 24.756], [4.419, 0.949, 20.42], [2.611, 2.739, 16.239], [1.022, 6.57, 22.746], [10.11, 2.71, 12.732], [7.472, 10.391, 14.25], [3.705, 4.355, 15.74], [0.617, 6.084, 18.614], [7.6, 5.852, 16.343], [4.881, 8.052, 15.052], [8.745, 9.21, 17.881], [6.508, 1.822, 14.486], [1.456, 6.263, 16.118], [6.157, 0.909, 16.253], [9.198, 3.886, 14.408], [7.631, 6.151, 12.686], [7.848, 6.23, 19.351], [7.624, 7.454, 14.201], [2.266, 7.934, 20.33], [0.51, 7.501, 17.306], [1.144, 4.229, 17.886], [9.367, 7.936, 16.269], [3.766, 3.579, 13.589], [1.56, 5.043, 13.537], [1.012, 6.774, 14.204], [3.276, 5.534, 12.648], [9.971, 0.154, 21.131], [1.787, 1.597, 13.579], [4.012, 1.267, 16.378], [4.948, 6.594, 16.398], [3.334, 7.027, 14.236], [4.822, 6.548, 19.296], [5.8, 4.347, 18.344], [8.396, 9.426, 12.792]]}, "structure_after_r2SCAN": {"cell_angstrom": [10.5, 10.5, 30.0], "elements": "Si O O Si O O Si O O O O O O O O O O O Si Si O Si O O O O Si Si O O Si O O Si Si O Si O Si Si O O O O Si Si O O O O O O O Si Si O O O Si Si Si O O Si O O O Si O O O Si O O O O Hf O O O O Hf O O O O Hf O O O O O O Hf O Hf O O Hf O O O O Hf Hf Hf Hf Hf O Hf Hf Hf Hf O Hf Hf Hf O Hf O O O O Hf O Hf O O O O O O O O O O Hf O O Hf O Hf O O O O Po O O Po Mg Po O O Mg Mg O O O Mg Po O O O Po Mg O O Mg O O O O Po", "tags": "001001101000110110010000100110111011001001111000011011011100100101110101111211211112112222121222212212221121211121221122111221112212122211222112111111111111111111111111111111", "positions_angstrom": [[9.808, 4.388, 6.039], [6.827, 3.411, 7.833], [5.643, 5.99, 12.241], [0.954, 9.727, 6.486], [6.502, 7.398, 5.49], [5.075, 6.713, 9.75], [3.02, 4.525, 9.256], [2.878, 5.903, 8.395], [8.57, 7.618, 9.807], [0.759, 0.532, 5.501], [5.803, 4.938, 6.042], [9.678, 7.114, 7.494], [4.274, 1.302, 14.295], [3.665, 1.764, 11.713], [9.866, 4.404, 7.654], [3.058, 8.325, 9.267], [7.922, 2.092, 11.554], [4.779, 7.23, 7.328], [6.358, 0.833, 6.474], [0.58, 1.51, 12.555], [8.28, 4.0, 5.645], [10.03, 7.358, 5.931], [0.396, 3.266, 5.546], [7.738, 0.859, 7.373], [6.22, 4.324, 10.235], [0.888, 8.255, 5.805], [6.811, 3.658, 6.236], [10.002, 7.25, 10.566], [0.587, 8.441, 10.342], [4.859, 0.7, 7.19], [10.494, 4.446, 9.162], [2.67, 9.824, 11.289], [9.557, 6.006, 14.656], [3.263, 0.778, 7.625], [5.827, 3.242, 9.086], [3.664, 4.842, 10.769], [3.914, 7.117, 8.671], [10.159, 9.804, 7.508], [7.434, 1.016, 10.432], [6.037, 6.415, 6.686], [4.265, 3.652, 8.652], [9.477, 7.123, 12.072], [6.184, 1.739, 9.659], [1.541, 3.869, 9.243], [3.386, 2.202, 13.29], [0.844, 1.93, 6.351], [7.196, 6.24, 7.844], [6.655, 10.052, 5.493], [10.175, 5.834, 5.364], [1.165, 1.415, 11.034], [0.056, 5.913, 9.832], [2.39, 1.992, 6.914], [2.429, 7.16, 11.659], [2.689, 0.857, 10.775], [7.415, 8.677, 5.888], [10.206, 0.21, 12.95], [9.51, 3.61, 10.154], [3.148, 0.958, 9.229], [9.21, 0.554, 8.02], [8.287, 7.394, 8.262], [8.477, 7.069, 15.344], [6.299, 2.237, 5.63], [8.869, 8.301, 5.243], [2.205, 8.38, 10.686], [10.222, 1.77, 7.551], [8.289, 4.482, 12.552], [7.056, 10.203, 11.306], [5.236, 5.496, 10.792], [7.6, 8.695, 7.53], [8.785, 0.6, 9.583], [2.43, 9.941, 7.154], [8.937, 3.349, 11.638], [3.1, 4.911, 17.921], [6.854, 2.793, 19.747], [6.239, 5.11, 20.966], [6.278, 9.276, 24.629], [4.503, 4.812, 19.897], [10.228, 8.214, 20.659], [2.78, 9.278, 24.631], [7.629, 0.928, 18.184], [8.442, 4.013, 18.112], [6.378, 6.607, 17.793], [4.233, 9.783, 16.492], [4.525, 6.873, 22.626], [5.424, 3.463, 15.921], [1.121, 4.177, 19.797], [4.523, 2.875, 24.203], [9.776, 6.837, 24.588], [1.027, 9.597, 22.818], [2.776, 4.023, 24.64], [6.822, 8.626, 17.363], [6.274, 1.582, 24.574], [1.099, 1.291, 19.12], [2.777, 10.712, 23.097], [1.019, 1.627, 22.618], [6.279, 10.713, 23.101], [4.522, 1.622, 22.617], [2.939, 5.802, 20.947], [9.778, 10.717, 23.104], [9.778, 9.28, 24.635], [9.646, 5.622, 21.008], [4.528, 9.595, 22.812], [8.027, 1.626, 22.621], [4.528, 8.129, 24.207], [0.74, 2.346, 20.636], [6.854, 2.88, 17.637], [1.024, 2.875, 24.208], [4.39, 8.064, 20.648], [6.271, 4.024, 24.63], [1.003, 6.594, 20.516], [8.029, 1.11, 20.283], [8.085, 4.487, 20.031], [8.029, 8.129, 24.208], [4.639, 9.733, 19.444], [6.275, 5.463, 23.107], [2.775, 5.464, 23.113], [5.785, 10.244, 17.891], [4.858, 1.581, 18.279], [1.027, 8.131, 24.213], [9.775, 1.584, 24.578], [0.197, 9.376, 18.164], [6.262, 8.244, 21.153], [6.236, 0.6, 21.03], [9.777, 5.467, 23.114], [8.03, 6.875, 22.626], [0.916, 9.807, 19.931], [8.137, 9.579, 19.685], [3.668, 3.08, 20.298], [8.027, 4.349, 22.82], [8.031, 9.598, 22.815], [2.687, 0.381, 20.994], [2.777, 6.836, 24.584], [8.09, 2.957, 15.395], [2.773, 1.582, 24.568], [1.026, 4.35, 22.826], [6.28, 6.833, 24.578], [8.148, 7.872, 20.703], [9.313, 2.853, 20.486], [4.522, 4.346, 22.815], [8.025, 2.877, 24.208], [9.774, 4.026, 24.64], [4.406, 1.257, 20.349], [2.644, 2.938, 16.191], [1.023, 6.878, 22.63], [10.121, 2.847, 12.687], [7.496, 10.635, 14.167], [3.709, 4.556, 15.764], [0.584, 6.339, 18.512], [7.491, 6.141, 16.182], [4.8, 8.384, 15.082], [8.735, 9.512, 17.746], [6.534, 2.048, 14.446], [1.431, 6.522, 16.044], [6.181, 1.155, 16.186], [9.27, 4.096, 14.303], [7.648, 6.294, 12.62], [7.833, 6.561, 19.225], [7.63, 7.723, 14.05], [2.26, 8.262, 20.201], [0.471, 7.762, 17.208], [1.114, 4.502, 17.833], [9.34, 8.189, 16.129], [3.779, 3.771, 13.509], [1.555, 5.215, 13.569], [1.027, 6.988, 14.137], [3.259, 5.645, 12.632], [9.985, 0.459, 21.002], [1.811, 1.796, 13.552], [4.011, 1.455, 16.32], [4.841, 6.884, 16.349], [3.263, 7.458, 14.16], [4.814, 6.849, 19.196], [5.79, 4.651, 18.232], [8.433, 9.589, 12.806]]}, "run_times": ["melt and quench of 2 cells with the learned potential PET-MAD, 64 runs (174 atoms): 2,159 to 5,844 s each on 4 vCPUs (AMD EPYC, Intel Xeon).", "r²SCAN relaxation, 128 runs (174 atoms): 508 to 2,954 s each on 16 vCPUs (AMD EPYC, Intel Xeon).", "HSE06 single point, 4 runs (174 atoms): 959 to 1,443 s each on 16 vCPUs (AMD EPYC)."]}